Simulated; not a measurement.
{"formula": "ScNiZn11", "space_group": "C2/m", "property": "optical response and colour of a metal", "method": {"name": "r²SCAN", "program": "dft", "known_error": "In our tests on 21 metals, its reflectance near 633 nm missed the measured one by 4 percentage points in the median, but by 19 to 28 in copper, TiN and AuAl₂, and in an earlier test by 38 in VN."}, "notes": ["The spectrum is that of independent particles, without local fields or spin–orbit coupling. The free electrons' damping isn't calculated, but taken as 0.1 eV. The transitions between bands are smeared by 0.1 eV, and their lifetimes, which would smooth peaks and dips, are left out.", "A reflectance is a flat surface's at normal incidence, and the colour is that of its mirror reflection in daylight. They and ε are means over polarisations. The film is free-standing and has that mean ε, and the sunlight is AM1.5G. The sphere is far smaller than the wavelength, and a value for a range is a mean over photon energy. The dip is the lowest clear local minimum from 390 to 750 nm, and its place is only rough.", "The lowest plasmon is taken as the first energy at which ε₁ rises through zero with an ε₂ under 2, or under 5 if that zero is sharp. The strongest peak of energy loss can lie far higher. Over 8 eV ε₁ often grazes zero, so the plasmon can be many eV wide, and another zero could have counted. Its energy hasn't been tested against measurement."], "values": {"unscreened_plasma_energy_of_free_electrons_eV": 5.09, "least_unscreened_plasma_energy_over_polarisations_eV": 4.85, "polarisation_of_plasmon_and_onset": "in the direction in which the crystal conducts best", "lowest_plasmon_eV": 12.69, "interband_onset_eV": null, "reflectance_percent": {"450 nm": 60, "550 nm": 55, "633 nm": 56, "650 nm": 56}, "permittivity_at_633_nm": {"ε1": -1.2, "ε2": 21}, "dip_in_reflectance": {"wavelength_nm": 540, "reflectance_percent": 55}, "interband_ε2": {"0.5 eV": 106, "0.75 eV": 55, "1 eV": 38, "1.25 eV": 29, "1.5 eV": 22, "2 eV": 21, "3 eV": 22, "5 eV": 6.3}, "plasmonic_quality_−ε1/ε2_at_633_nm": 0.06, "colour_CIELAB": {"L*": 79, "a*": 2, "b*": -4, "C*": 4}, "sunlight_absorbed_by_an_opaque_piece_percent": 34, "daylight_through_a_10_nm_film_percent": 20, "width_of_hyperbolic_range_eV": 0.0, "absorption_of_a_small_sphere_in_water_um2_per_um3": {"400 to 700 nm": 11, "700 to 1350 nm": 4.7}, "mean_interband_ε2_from_800_to_2500_nm": 45}, "structure": {"cell": {"a": 4.97, "b": 12.255, "c": 6.589, "beta": 112.15}, "sites": [["Sc", "2a", 0, 0, 0], ["Ni", "2c", 0, 0, 0.5], ["Zn", "2d", 0, 0.5, 0.5], ["Zn", "4e", 0.25, 0.25, 0], ["Zn", "8j", 0.1144, 0.3947, 0.2161], ["Zn", "8j", 0.163, 0.1709, 0.3552]], "relaxed_in": "r²SCAN", "starting_structure": "a calculated one from the Alexandria database"}, "ground_state": {"method": "r²SCAN", "program": "dft", "energy_above_hull_meV_per_atom": 10, "magnetic_order": "none"}, "notes_on_the_results": {"notes": ["The free electrons' plasma energy is 5.09 eV (5.5 at 9° from a, 4.9 along b and 4.9 nearly perpendicular to the ab plane). The plasmon is given for light polarised in the direction in which the crystal conducts best. With the transitions between bands, the lowest plasmon lies at 12.69 eV, where that polarisation's ε₁ rises through zero and ε₂, with the free electrons' part, is 0.78.", "Up to 8 eV, the mean ε₂ of the transitions between bands has a local peak of 25 at 2.7 eV. For light polarised in the direction in which the crystal conducts best, the ε₂ of the transitions between bands is already over 1 at 0.3 eV, the lowest energy that is looked at, so no onset is given. A clear window, in which it stays under 1 just above the plasmon, is looked for only where the plasmon lies under 5 eV.", "At 633 nm, by axis, ε is −6.0 + 18i nearly perpendicular to the bc plane, 0.10 + 23i at 8° from c and 2.3 + 22i along b. Depending on the polarisation, the reflectance runs from 54 to 59%, a contrast of 5 points.", "The absorption of a small sphere of it in water has no strong, clear peak between 0.5 and 5 eV, but rises to 62 μm² per μm³ by 5 eV. The sphere's plasmon needs ε₁ near −3.5 and a small ε₂.", "From 1.78 eV to 2.63 eV, ε₁ is negative for one polarisation and positive for another. But to count as hyperbolic it has to be larger in size than ε₂ in both, and no such range is 0.05 eV wide. Within that stretch it comes nearest at 2.36 eV, where ε is −4.1 + 18i nearly perpendicular to the bc plane and 4.1 + 23i along b."]}, "run_times": {"this_property": ["r²SCAN single point with independent-particle optics (13 atoms, 375 k-points, 152 bands, k·p interpolation between the k-points): 82 s on 16 vCPUs (AMD EPYC)."]}}